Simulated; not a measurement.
{"formula": "Mg15Bi", "space_group": "P-6m2", "property": "orbital make-up of the electronic states", "method": {"name": "r²SCAN, with Löwdin's projections of the states", "program": "our DFT code", "known_error": "In our tests on 61 crystals, our DFT code and VASP agreed within 0.05 eV on a centre and 1 point on a share nine times in ten, but another choice of orbitals often changes a share by 10 to 60% of itself, and typically moves a centre by 0.1 eV, or by 0.3 for an early metal's d and 0.7 for a metal's p."}, "notes": ["Our DFT code projects the states on free atoms' orbitals, made orthogonal by Löwdin's method, and our own script averages over energy, so counts and shares are approximate.", "A shell's centre is the mean energy of the middle 80% of its filled states, over all its element's atoms, and its marks are the means around their 10% and 90% points. Its count includes its share of the bonds, so a formally empty shell has one too.", "Energies are from the Fermi level, and states are counted down to −17 eV. A shell may have gaps between its marks, so its centre is a mean and needn't be a level. Weight in a distant band can pull a mark far out, and the centre too.", "Densities of states are of both spins, and are converged to about 5%, except beside narrow peaks and in dips. Those at the Fermi level are averaged over about 0.1 eV, so beside a steep edge they take in its tail.", "These states are calculated without spin–orbit coupling, which would split Bi 6p."], "caution": "Some of these results are doubtful; see the notes after them.", "values": {"filled_shells": {"Bi 6s": {"electrons_per_atom": 2.0, "centre_eV": -11.49, "lower_mark_eV": -11.8, "upper_mark_eV": -6.6}, "Bi 6p": {"electrons_per_atom": 4.6, "centre_eV": -3.38, "lower_mark_eV": -5.5, "upper_mark_eV": -1.0}}, "states_at_the_fermi_level_per_eV_per_atom": 0.37, "mean_states_per_eV_per_atom_in_ranges_from_the_fermi_level": {"−1.5 to 0 eV": 0.37, "−0.3 to 0 eV": 0.39, "0 to 0.3 eV": 0.34, "0 to 1.5 eV": 0.43}, "shares_at_the_fermi_level_percent": {"Bi 6p": 7, "the rest": 93}, "states_at_the_fermi_level_per_eV_per_atom_of_its_element": {"Bi 6s": 0.01, "Bi 6p": 0.41}}, "structure": {"cell": {"a": 6.395, "c": 10.392}, "sites": [["Mg", "1a", 0, 0, 0], ["Mg", "2h", "1/3", "2/3", 0.2493], ["Mg", "3j", 0.5001, 0.4999, 0], ["Mg", "3k", 0.4989, 0.5011, 0.5], ["Mg", "6n", 0.8311, 0.1689, 0.247], ["Bi", "1b", 0, 0, 0.5]], "relaxed_in": "r²SCAN", "starting_structure": "a calculated one from the Materials Project"}, "ground_state": {"method": "r²SCAN", "program": "our DFT code", "energy_above_hull_meV_per_atom": 36, "magnetic_order": "none"}, "notes_on_the_results": {"notes": ["Within 1.5 eV of the Fermi level the density of states, per eV and atom and averaged over about 0.1 eV, is highest (0.51) at the upper end of that range. Within 1.5 eV of the Fermi level it is lowest (0.32) at −0.90 eV.", "The rest of the states lies in shells that aren't named, such as most elements' outer s, or in no orbital, as between the atoms. At the Fermi level it is so large that the named shells are a poor description. Most metals' empty p shells aren't projected on, so their neighbours' counts and shares take in part of that weight."]}, "run_times": {"this_property": ["Our DFT code, r²SCAN single point with density of states (16 atoms, 196 k-points, 1,008-point k-mesh for the density of states): 37 s on 16 vCPUs (AMD EPYC)."]}}